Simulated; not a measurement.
{"formula": "CoMnP2O7", "space_group": "P1", "property": "surface energy and band edges", "of": {"face": "(1 -1 0)", "terminations": ["O (out of PO), with PO at 1.30 Å and Co at 1.79 Å beneath it as cut", "O, with O at 0.91 Å, P (out of PO) at 1.18 Å and MnO at 1.66 Å beneath it as cut"]}, "method": {"name": "r²SCAN+U (U = 2.3 eV on Co and 1.7 eV on Mn) on a slab", "program": "dft"}, "notes": ["The cut isn't flat, but goes round some atoms.", "The cut breaks 9.0 Co–O (2.10 to 2.17 Å) and 9.0 Mn–O (2.13 to 2.46 Å) bonds per nm², for the two new faces together.", "The slab's two sides differ, so its energy and stress are their means, and any pair of numbers is in the order of the terminations.", "With a U, the d or f electrons at a face may have several states, and no other was sought.", "The slab is bare and stoichiometric. A learned potential (PET-OMat) chose its cut.", "The remaining notes are on the crystal's structure and ground state.", "In our tests on oxides, the gap in r²SCAN with a U missed measured ones by 0.5 eV on average, and was about as often too wide as too narrow.", "r²SCAN+U can choose the wrong magnetic order, or give one to a crystal that really has none.", "With a U, an order of the d orbitals can distort a crystal far more than it really does."], "caution": "Some of these results are doubtful; see the notes after them.", "values": {"mean_surface_energy_J_per_m2": null, "ionisation_energy_eV": null, "electron_affinity_eV": null}, "structure": {"cell": {"a": 4.523, "b": 5.331, "c": 5.371, "alpha": 104.15, "beta": 97.62, "gamma": 97.77}, "sites": [["Co", "1a", 0, 0, 0], ["Mn", "1a", 0.0083, 0.3798, 0.6178], ["P", "1a", 0.411, 0.9018, 0.5361], ["P", "1a", 0.5932, 0.4679, 0.1055], ["O", "1a", 0.2167, 0.7808, 0.7037], ["O", "1a", 0.2377, 0.0511, 0.3769], ["O", "1a", 0.2931, 0.315, 0.9415], ["O", "1a", 0.4991, 0.6512, 0.3523], ["O", "1a", 0.7135, 0.0638, 0.6866], ["O", "1a", 0.7689, 0.6305, 0.96], ["O", "1a", 0.7861, 0.2983, 0.2243]], "relaxed_in": "r²SCAN+U (U = 2.3 eV on Co and 1.7 eV on Mn)", "starting_structure": "a calculated one from the Open Quantum Materials Database", "slab": {"atoms": 110, "thickness_A": 18.3, "surface_cell": {"a": 7.12, "b": 9.57, "gamma": 78.6}}}, "ground_state": {"method": "r²SCAN+U", "program": "dft", "energy_above_hull_meV_per_atom": 2, "magnetic_order": "antiferromagnetic"}, "notes_on_the_results": {"notes": ["As cut, the slab has an electric field inside, from a polar cut or from charge that passes between its sides, and it wasn't relaxed. Another termination of this face needn't have one. Such a field tilts a slab's levels, and makes its energy depend on its thickness. So its figures are unreliable, and none is given as a value.", "The remaining notes are on the crystal's structure and ground state.", "The crystal's structure is within 0.1 Å of space group C2.", "The crystal's relaxation began in space group C2 with 11 atoms in the primitive cell, and didn't keep that symmetry."], "on_the_method": {"known_error": "None applies, since it gives no value."}}, "run_times": {"this_property": ["The learned potential PET-OMat, first guess at the structure, which DFT may not use (22 atoms): 9 s on 4 vCPUs (Intel Xeon).", "The learned potential PET-OMat, screening and relaxations of candidate slabs, 7 runs: from 2.7 min (at most 96 atoms, 1 face) to 9.5 min (at most 96 atoms, 13 faces) on 16 vCPUs, summing to 30 min.", "r²SCAN+U single point, 22 runs (spin-polarised): from 14 s (22 atoms, 48 k-points) to 29 min (110 atoms, 48 k-points, cell with vacuum) on 16 vCPUs (AMD EPYC), summing to 1.7 h.", "r²SCAN+U single point (132 atoms, 55 k-points, spin-polarised, cell with vacuum): 50 min on 32 vCPUs (AMD EPYC).", "r²SCAN+U relaxation in a fixed cell, 7 runs (spin-polarised): from 34 s (22 atoms, 48 k-points, 6 steps) to 14 min (132 atoms, 8 k-points, cell with vacuum, 10 steps) on 16 vCPUs (AMD EPYC), summing to 36 min.", "r²SCAN+U single point with band energies, 2 runs (spin-polarised): 12 s (22 atoms, 36 k-points, bands at 1 k-point) and 9.2 min (132 atoms, 8 k-points, bands at 22 k-points, cell with vacuum) on 16 vCPUs (AMD EPYC).", "r²SCAN+U single point with band energies (22 atoms, 24 k-points, bands at 1 k-point, spin-polarised): 22 s on 4 vCPUs (AMD EPYC).", "HSE06 single point with band energies (22 atoms, 24 k-points, bands at 2 k-points, spin-polarised): 60 s on 16 vCPUs (AMD EPYC).", "Together these used 74 vCPU-hours.", "These runs were for 8 cuts of its faces together."]}}